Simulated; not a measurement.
{"formula": "LaYAg2Bi4", "space_group": "P4mm", "property": "orbital make-up of the electronic states", "method": {"name": "r²SCAN+rVV10, with Löwdin's projections of the states", "program": "our DFT code", "known_error": "In our tests on 61 crystals, our DFT code and VASP agreed within 0.05 eV on a centre and 1 point on a share nine times in ten, but another choice of orbitals often changes a share by 10 to 60% of itself, and typically moves a centre by 0.1 eV, or by 0.3 for an early metal's d and 0.7 for a metal's p."}, "notes": ["Our DFT code projects the states on free atoms' orbitals, made orthogonal by Löwdin's method, and our own script averages over energy, so counts and shares are approximate.", "A shell's centre is the mean energy of the middle 80% of its filled states, over all its element's atoms, and its marks are the means around their 10% and 90% points. Its count includes its share of the bonds, so a formally empty shell has one too.", "Energies are from the Fermi level, and states are counted down to −12 eV, or −17 for La 5d, Y 4d, Bi 6s and Bi 6p. A shell may have gaps between its marks, so its centre is a mean and needn't be a level. Weight in a distant band can pull a mark far out, and the centre too.", "Densities of states are of both spins, and are converged to about 5%, except beside narrow peaks and in dips. Those at the Fermi level are averaged over about 0.1 eV, so beside a steep edge they take in its tail.", "The rest of the states lies in shells that aren't named, such as most elements' outer s, or in no orbital, as between the atoms. Most metals' empty p shells aren't projected on, so their neighbours' counts and shares take in part of that weight.", "The d shells of La and Y are wide enough to take in part of the neighbours' states, so their weight in the filled states and at the Fermi level can be too high.", "The f shell of La is empty in the free atom, so its count is mixed in from other states, and its weight in the filled states and at the Fermi level depends much on the projection.", "These states are calculated without spin–orbit coupling, which would split Bi 6p."], "values": {"filled_shells": {"La 5d": {"electrons_per_atom": 2.2, "centre_eV": -2.3, "lower_mark_eV": null, "upper_mark_eV": -0.6}, "La 4f": {"electrons_per_atom": 0.2, "centre_eV": -1.29, "lower_mark_eV": -4.8, "upper_mark_eV": -0.2}, "Y 4d": {"electrons_per_atom": 2.1, "centre_eV": -2.34, "lower_mark_eV": null, "upper_mark_eV": -0.6}, "Ag 4d": {"electrons_per_atom": 9.8, "centre_eV": -4.87, "lower_mark_eV": -5.5, "upper_mark_eV": -3.8}, "Bi 6s": {"electrons_per_atom": 1.7, "centre_eV": -10.95, "lower_mark_eV": -12.1, "upper_mark_eV": -6.9}, "Bi 6p": {"electrons_per_atom": 3.5, "centre_eV": -2.59, "lower_mark_eV": -5.3, "upper_mark_eV": -0.7}}, "states_at_the_fermi_level_per_eV_per_atom": 0.4, "mean_states_per_eV_per_atom_in_ranges_from_the_fermi_level": {"−1.5 to 0 eV": 0.52, "−0.3 to 0 eV": 0.35, "0 to 0.3 eV": 0.24, "0 to 1.5 eV": 0.28}, "shares_at_the_fermi_level_percent": {"Bi 6p": 63, "Y 4d": 10, "La 5d": 9, "La 4f": 5, "Ag 4d": 4, "Bi 6s": 3, "the rest": 6}, "states_at_the_fermi_level_per_eV_per_atom_of_its_element": {"La 5d": 0.3, "La 4f": 0.14, "Y 4d": 0.32, "Ag 4d": 0.058, "Bi 6s": 0.025, "Bi 6p": 0.5}}, "structure": {"cell": {"a": 4.516, "c": 10.585}, "sites": [["La", "1a", 0, 0, 0], ["Y", "1b", 0.5, 0.5, 0.4919], ["Ag", "2c", 0.5, 0, 0.7377], ["Bi", "1a", 0, 0, 0.5589], ["Bi", "1b", 0.5, 0.5, 0.9188], ["Bi", "2c", 0.5, 0, 0.2522]], "relaxed_in": "r²SCAN+rVV10", "starting_structure": "a calculated one from the Open Quantum Materials Database"}, "ground_state": {"method": "r²SCAN+rVV10", "program": "our DFT code", "energy_above_hull_meV_per_atom": 23, "magnetic_order": "none"}, "notes_on_the_results": {"notes": ["Part of La 5d lies far down, among the s bands, which pull its lower mark down to −8.2 eV, so that isn't given as a value.", "Part of Y 4d lies far down, among the s bands, which pull its lower mark down to −8.3 eV, so that isn't given as a value.", "Within 1.5 eV of the Fermi level the density of states, per eV and atom and averaged over about 0.1 eV, is highest (0.94) at the upper end of that range. Within 1.5 eV of the Fermi level it is lowest (0.14) at +0.40 eV.", "The remaining notes are on the crystal's structure and ground state.", "Spin–orbit coupling takes the ground state's density of states at the Fermi level from 0.40 to 0.30 per eV per atom."]}, "run_times": {"this_property": ["Our DFT code, r²SCAN+rVV10 single point with density of states (8 atoms, 256 k-points, 1,575-point k-mesh for the density of states): 35 s on 16 vCPUs (AMD EPYC)."]}}